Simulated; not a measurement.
{"material": "V₃Si on H-terminated diamond(111)", "family": "contacts to diamond", "design": {"semiconductor": "diamond", "face": "(111)", "contact": "V3Si", "termination": "H"}, "name": "V₃Si on H-terminated diamond(111)", "semiconductor": "diamond", "semiconductor_face": "(111)", "contact": "V3Si", "contact_structure": "A15", "contact_space_group": "Pm-3n", "spin": "none, so any magnetic order is left out", "terminating_element": "H", "segregated_element": null, "method": "Periodic cells of alternating semiconductor and contact, each with two interfaces and its own orientation of the contact, which takes the strain. The learned potential PET-MAD chose each cell's endings and arrangement. Our DFT code then relaxed all but the semiconductor's middle in r²SCAN (PAW, 480 eV). A barrier joins r²SCAN's Fermi level to the bulk's HSE06 band edges through the electrostatic potential in that middle, with spin–orbit coupling in the valence edge. It and the interface energy are means of the cell's two interfaces. The interface energy is against the bulk semiconductor and the strained contact, whose strain energy is the learned potential's, at the chemical potentials given, which are in the middle of any range that is left free, and against the pure element for any added atoms. That with no reservoir has each cell at the potentials that favour it least, of those that the two crystals allow. A relaxation has settled once its forces are under 0.12 eV/Å and the next step promises under 0.03 eV, or once they are under 0.35 eV/Å and two steps have gained under 0.03 eV.", "check_against_measurements": {"summary": "This method failed its comparison with measurements on such contacts. Against published hole barriers of 38 contacts on bare or terminated diamond, it was 0.62 eV off (root mean square), and 0.31 eV too high on average. The difference between two contacts or terminations was 0.66 eV off, which ties with the 0.67 eV of predicting none. Compounds and interface energies are unchecked. That comparison came before terminated faces were made to keep their order, and a rerun of most of those cases was no better. The calculated gap is 5.30 eV, against a measured 5.47 (as quoted by Baumann and Nemanich, Journal of Applied Physics 83, 2072, 1998). So these values are this method's, and aren't known to be a real contact's.", "properties": {}}, "notes": ["every interface is clean and at 0 K; the search lets the outer 3 to 4 Å of each crystal mix, which for a reactive metal can take up most or all of the contact, as that may be only 11 Å thick", "the search is short and can miss the lowest arrangement, and the barriers have no image lowering or band bending", "the k-mesh is shifted to leave out the zone's centre, so states at a band's very edge aren't sampled; a negative barrier means that the Fermi level lies in the band, and its size is rough", "VASP supplied the band edges' small steps from the k-mesh to the true extrema, and the spin–orbit shift", "each face has one terminating atom for each of its outer atoms, and the search favoured arrangements that keep that layer on it under the contact"], "caution": "Some of these results are doubtful; see the notes after them.", "electron_barrier_eV": 4.74, "hole_barrier_eV": 0.56, "hse06_band_gap_eV": 5.3, "interface_energy_J_per_m2": 1.43, "interface_energy_with_no_reservoir_J_per_m2": 1.64, "values_are": "means over the cells", "cells_without_a_result": 0, "barrier_standard_error_eV": 0.1, "barrier_standard_error_is": "from the 0.14 eV by which such a contact's cells usually scatter", "chemical_potentials_against_the_elements_eV": {"C": 0.0, "V": -0.34, "Si": -1.01}, "cells": [{"contact_face": "(111)", "contact_strains_percent": [0.7, 0.7], "area_angstrom2": 38.4, "formula": "C140H14Si11V30", "electron_barrier_eV": 4.74, "hole_barrier_eV": 0.56, "interface_energy_J_per_m2": 1.44, "k_mesh": [6, 6, 1], "largest_force_eV_per_angstrom": 0.188, "relaxation_settled": true, "thickest_mixed_layer_angstrom": 0.0, "contact_atoms": 41, "contact_atoms_over_3.6_angstrom_from_the_semiconductors": 41, "structure_from_the_learned_potential": {"lattice_angstrom": [[-1.259, 6.541, 0.0], [-5.035, -4.361, 0.0], [2.518, -0.247, 39.835]], "species": ["Si", "V", "V", "V", "Si", "V", "V", "V", "Si", "H", "H", "H", "H", "H", "H", "H", "C", "C", "C", "C", "C", "C", "C", "C", "C", "C", "C", "C", "C", "C", "C", "C", "C", "C", "C", "C", "C", "C", "C", "C", "C", "C", "C", "C", "C", "C", "C", "C", "C", "C", "C", "C", "C", "C", "C", "C", "C", "C", "C", "C", "C", "C", "C", "C", "C", "C", "C", "C", "C", "C", "C", "C", "C", "C", "C", "C", "C", "C", "C", "C", "C", "C", "C", "C", "C", "C", "C", "C", "C", "C", "C", "C", "C", "C", "C", "C", "C", "C", "C", "C", "C", "C", "C", "C", "C", "C", "C", "C", "C", "C", "C", "C", "C", "C", "C", "C", "C", "C", "C", "C", "C", "C", "C", "C", "C", "C", "C", "C", "C", "C", "C", "C", "C", "C", "C", "C", "C", "C", "C", "C", "C", "C", "C", "C", "C", "C", "C", "C", "C", "C", "C", "C", "C", "C", "C", "C", "H", "H", "H", "H", "H", "H", "H", "Si", "V", "V", "V", "Si", "V", "V", "V", "Si", "V", "V", "V", "Si", "V", "V", "V", "Si", "V", "V", "V", "Si", "V", "V", "V", "Si", "V", "V", "V", "Si", "V", "V", "V"], "cartesian_positions_angstrom": [[-2.406, 1.586, -16.958], [-2.439, -0.869, -16.218], [-5.295, -1.578, -16.217], [-4.515, 2.847, -16.217], [-1.143, 5.222, -15.728], [-3.722, 0.6, -14.996], [-0.896, 0.937, -14.996], [-2.596, 3.222, -14.999], [-3.661, -2.042, -14.394], [-2.517, -0.005, -11.606], [-1.254, 2.182, -11.603], [-5.024, -0.001, -11.603], [-3.771, 2.185, -11.607], [-5.034, -4.349, -11.605], [-2.521, 4.359, -11.603], [-3.769, -2.179, -11.598], [-2.515, -0.001, -10.504], [-1.256, 2.182, -10.502], [-5.033, 0.002, -10.502], [-3.774, 2.182, -10.505], [-6.293, 2.184, -10.504], [-3.771, -2.18, -10.498], [-2.513, 4.36, -10.503], [-1.256, 5.091, -10.021], [-2.516, 2.908, -10.018], [-3.772, 0.728, -10.02], [-1.257, 0.728, -10.019], [-5.033, 2.907, -10.017], [-2.512, -1.455, -10.018], [-5.03, -1.453, -10.018], [-5.032, 2.906, -8.472], [-1.257, 5.088, -8.472], [-3.774, 0.727, -8.474], [-2.513, 2.908, -8.471], [-1.257, 0.727, -8.473], [-5.032, -1.453, -8.474], [-2.512, -1.455, -8.473], [-3.772, -0.728, -7.961], [-1.253, 3.634, -7.96], [-1.257, -0.726, -7.961], [-5.032, -2.906, -7.959], [-3.773, 3.633, -7.96], [-5.033, 1.453, -7.96], [-2.515, 1.454, -7.962], [-3.774, -0.727, -6.42], [-1.259, 3.636, -6.419], [-5.033, 1.455, -6.42], [-5.033, -2.905, -6.417], [-1.256, -0.724, -6.42], [-3.774, 3.634, -6.419], [-2.513, 1.456, -6.422], [-3.772, 2.18, -5.905], [-5.034, 0.001, -5.908], [-2.516, 0.002, -5.906], [-6.291, 2.182, -5.905], [-1.256, 2.182, -5.904], [-2.517, 4.364, -5.904], [-3.773, -2.18, -5.904], [-3.774, 2.179, -4.366], [-2.515, -0.001, -4.367], [-3.776, -2.181, -4.365], [-6.292, 2.181, -4.366], [-1.256, 2.18, -4.365], [-5.033, 0.002, -4.368], [-2.515, 4.361, -4.365], [-5.033, -1.451, -3.853], [-1.256, 5.088, -3.852], [-3.773, 0.725, -3.852], [-5.032, 2.907, -3.852], [-1.257, 0.726, -3.853], [-2.515, 2.906, -3.852], [-2.516, -1.454, -3.852], [-5.036, -1.454, -2.313], [-1.259, 5.088, -2.313], [-3.777, 0.727, -2.313], [-5.036, 2.907, -2.313], [-1.259, 0.727, -2.313], [-2.518, 2.907, -2.313], [-2.518, -1.454, -2.313], [-3.777, -0.727, -1.799], [-5.036, 1.454, -1.799], [-2.518, 1.454, -1.799], [-3.777, 3.634, -1.799], [-5.036, -2.907, -1.799], [-1.259, 3.634, -1.799], [-1.259, -0.727, -1.799], [-3.777, -0.727, -0.257], [-5.036, 1.454, -0.257], [-2.518, 1.454, -0.257], [-3.777, 3.634, -0.257], [-5.036, -2.907, -0.257], [-1.259, 3.634, -0.257], [-1.259, -0.727, -0.257], [-2.518, 0.0, 0.257], [-3.777, 2.18, 0.257], [-1.259, 2.18, 0.257], [-2.518, 4.361, 0.257], [-3.777, -2.18, 0.257], [-5.036, 0.0, 0.257], [-1.259, 6.541, 0.257], [-2.518, 0.0, 1.799], [-3.777, 2.18, 1.799], [-1.259, 2.18, 1.799], [-2.518, 4.361, 1.799], [-3.777, -2.18, 1.799], [-5.036, 0.0, 1.799], [-1.259, 6.541, 1.799], [-1.259, 0.727, 2.313], [-2.518, 2.907, 2.313], [-5.036, -1.454, 2.313], [-1.259, 5.088, 2.313], [-2.518, -1.454, 2.313], [-3.777, 0.727, 2.313], [-5.036, 2.907, 2.313], [-1.261, 0.732, 3.852], [-2.523, 2.91, 3.851], [-5.036, -1.449, 3.852], [-1.261, 5.088, 3.85], [-2.521, -1.45, 3.852], [-3.779, 0.731, 3.854], [-5.038, 2.911, 3.852], [-2.519, 1.458, 4.367], [-5.037, -2.903, 4.364], [-3.778, -0.723, 4.365], [-1.26, -0.724, 4.363], [-1.263, 3.634, 4.366], [-3.78, 3.638, 4.365], [-5.04, 1.456, 4.363], [-5.042, -2.904, 5.904], [-3.786, -0.724, 5.904], [-2.526, 1.453, 5.906], [-3.783, 3.633, 5.904], [-1.269, 3.632, 5.907], [-5.045, 1.455, 5.903], [-1.267, -0.726, 5.904], [-2.524, -0.001, 6.416], [-3.785, 2.18, 6.416], [-2.526, 4.362, 6.418], [-5.046, 0.0, 6.417], [-6.303, 2.183, 6.418], [-3.781, -2.178, 6.419], [-1.267, 2.179, 6.422], [-3.788, 2.184, 7.961], [-5.042, 0.003, 7.962], [-2.525, 0.005, 7.96], [-6.301, 2.18, 7.965], [-2.528, 4.361, 7.965], [-3.783, -2.175, 7.964], [-1.269, 2.184, 7.968], [-3.784, 0.731, 8.44], [-5.043, -1.45, 8.451], [-5.045, 2.912, 8.45], [-2.53, 2.908, 8.454], [-1.265, 0.729, 8.45], [-1.267, 5.086, 8.448], [-2.525, -1.447, 8.447], [-3.781, 0.728, 9.54], [-5.038, -1.447, 9.553], [-5.044, 2.906, 9.552], [-2.532, 2.899, 9.555], [-1.269, 0.735, 9.552], [-1.258, 5.088, 9.549], [-2.529, -1.439, 9.548], [-3.664, 0.618, 12.337], [-1.404, 1.998, 12.935], [-3.595, -2.035, 12.936], [-5.988, 1.887, 12.938], [-2.403, 4.252, 13.669], [-2.031, 0.146, 14.154], [-4.886, -0.561, 14.155], [-4.07, 2.266, 14.156], [-4.923, -3.016, 14.892], [-1.109, 5.363, 15.535], [-2.753, -1.723, 15.535], [-2.09, 2.576, 15.535], [-3.664, 0.617, 16.187], [-4.595, 2.97, 16.878], [-1.158, 0.248, 16.879], [-5.233, -1.366, 16.88], [-2.405, 4.25, 17.532], [-2.402, 1.71, 18.213], [-5.239, 1.161, 18.215], [-3.346, -1.021, 18.214], [-4.922, -3.019, 18.887], [-0.827, 3.704, 19.556], [-3.663, 3.156, 19.556], [-1.459, -0.654, 19.559], [-3.663, 0.614, 20.241], [-3.649, -1.923, 20.892], [-1.472, 1.894, 20.892], [-5.866, 1.871, 20.892], [-2.404, 4.247, 21.587], [-2.054, 0.045, 22.238], [-4.956, -0.496, 22.238], [-3.973, 2.288, 22.239]]}, "structure_relaxed_in_r2scan": {"lattice_angstrom": [[-1.259, 6.541, 0.0], [-5.035, -4.361, 0.0], [2.518, -0.238, 39.788]], "species": ["Si", "V", "V", "V", "Si", "V", "V", "V", "Si", "H", "H", "H", "H", "H", "H", "H", "C", "C", "C", "C", "C", "C", "C", "C", "C", "C", "C", "C", "C", "C", "C", "C", "C", "C", "C", "C", "C", "C", "C", "C", "C", "C", "C", "C", "C", "C", "C", "C", "C", "C", "C", "C", "C", "C", "C", "C", "C", "C", "C", "C", "C", "C", "C", "C", "C", "C", "C", "C", "C", "C", "C", "C", "C", "C", "C", "C", "C", "C", "C", "C", "C", "C", "C", "C", "C", "C", "C", "C", "C", "C", "C", "C", "C", "C", "C", "C", "C", "C", "C", "C", "C", "C", "C", "C", "C", "C", "C", "C", "C", "C", "C", "C", "C", "C", "C", "C", "C", "C", "C", "C", "C", "C", "C", "C", "C", "C", "C", "C", "C", "C", "C", "C", "C", "C", "C", "C", "C", "C", "C", "C", "C", "C", "C", "C", "C", "C", "C", "C", "C", "C", "C", "C", "C", "C", "C", "C", "H", "H", "H", "H", "H", "H", "H", "Si", "V", "V", "V", "Si", "V", "V", "V", "Si", "V", "V", "V", "Si", "V", "V", "V", "Si", "V", "V", "V", "Si", "V", "V", "V", "Si", "V", "V", "V", "Si", "V", "V", "V"], "cartesian_positions_angstrom": [[-2.392, 1.588, -16.942], [-2.408, -0.875, -16.192], [-5.288, -1.55, -16.207], [-4.505, 2.841, -16.212], [-1.151, 5.221, -15.727], [-3.786, 0.594, -15.007], [-0.833, 0.915, -14.99], [-2.596, 3.28, -14.983], [-3.669, -2.051, -14.426], [-2.524, -0.004, -11.624], [-1.261, 2.178, -11.624], [-5.04, -0.009, -11.627], [-3.783, 2.181, -11.624], [-5.031, -4.361, -11.626], [-2.531, 4.362, -11.623], [-3.78, -2.182, -11.617], [-2.521, -0.001, -10.519], [-1.261, 2.179, -10.518], [-5.038, -0.001, -10.522], [-3.779, 2.182, -10.519], [-6.296, 2.182, -10.522], [-3.78, -2.18, -10.515], [-2.523, 4.36, -10.518], [-1.262, 5.088, -10.034], [-2.519, 2.907, -10.032], [-3.779, 0.727, -10.033], [-1.26, 0.725, -10.033], [-5.039, 2.907, -10.032], [-2.521, -1.454, -10.03], [-5.038, -1.454, -10.03], [-5.04, 2.905, -8.483], [-1.264, 5.087, -8.483], [-3.779, 0.728, -8.482], [-2.52, 2.905, -8.481], [-1.262, 0.724, -8.483], [-5.041, -1.452, -8.481], [-2.519, -1.456, -8.48], [-3.778, -0.727, -7.968], [-1.264, 3.635, -7.967], [-1.261, -0.728, -7.967], [-5.039, -2.907, -7.97], [-3.779, 3.63, -7.968], [-5.04, 1.452, -7.969], [-2.519, 1.452, -7.967], [-3.777, -0.727, -6.423], [-1.262, 3.633, -6.425], [-5.038, 1.453, -6.426], [-5.038, -2.907, -6.426], [-1.26, -0.726, -6.425], [-3.776, 3.632, -6.425], [-2.52, 1.454, -6.423], [-3.779, 2.179, -5.912], [-5.038, -0.001, -5.913], [-2.518, 0.0, -5.91], [-6.296, 2.181, -5.913], [-1.26, 2.18, -5.912], [-2.518, 4.361, -5.912], [-3.777, -2.183, -5.915], [-3.778, 2.183, -4.37], [-2.519, 0.001, -4.368], [-3.776, -2.18, -4.372], [-6.294, 2.181, -4.371], [-1.259, 2.179, -4.37], [-5.036, 0.0, -4.37], [-2.517, 4.362, -4.369], [-5.035, -1.454, -3.856], [-1.258, 5.089, -3.855], [-3.778, 0.729, -3.855], [-5.037, 2.908, -3.855], [-1.258, 0.726, -3.854], [-2.517, 2.907, -3.855], [-2.517, -1.454, -3.855], [-5.036, -1.454, -2.313], [-1.259, 5.088, -2.313], [-3.777, 0.727, -2.313], [-5.036, 2.907, -2.313], [-1.259, 0.727, -2.313], [-2.518, 2.907, -2.313], [-2.518, -1.454, -2.313], [-3.777, -0.727, -1.799], [-5.036, 1.454, -1.799], [-2.518, 1.454, -1.799], [-3.777, 3.634, -1.799], [-5.036, -2.907, -1.799], [-1.259, 3.634, -1.799], [-1.259, -0.727, -1.799], [-3.777, -0.727, -0.257], [-5.036, 1.454, -0.257], [-2.518, 1.454, -0.257], [-3.777, 3.634, -0.257], [-5.036, -2.907, -0.257], [-1.259, 3.634, -0.257], [-1.259, -0.727, -0.257], [-2.518, 0.0, 0.257], [-3.777, 2.18, 0.257], [-1.259, 2.18, 0.257], [-2.518, 4.361, 0.257], [-3.777, -2.18, 0.257], [-5.036, 0.0, 0.257], [-1.259, 6.541, 0.257], [-2.518, 0.0, 1.799], [-3.777, 2.18, 1.799], [-1.259, 2.18, 1.799], [-2.518, 4.361, 1.799], [-3.777, -2.18, 1.799], [-5.036, 0.0, 1.799], [-1.259, 6.541, 1.799], [-1.259, 0.727, 2.313], [-2.518, 2.907, 2.313], [-5.036, -1.454, 2.313], [-1.259, 5.088, 2.313], [-2.518, -1.454, 2.313], [-3.777, 0.727, 2.313], [-5.036, 2.907, 2.313], [-1.257, 0.725, 3.855], [-2.518, 2.905, 3.856], [-5.034, -1.454, 3.854], [-1.256, 5.085, 3.854], [-2.516, -1.456, 3.856], [-3.775, 0.726, 3.855], [-5.033, 2.907, 3.853], [-2.515, 1.451, 4.37], [-5.032, -2.908, 4.367], [-3.774, -0.729, 4.367], [-1.255, -0.73, 4.369], [-1.257, 3.631, 4.368], [-3.775, 3.632, 4.37], [-5.033, 1.454, 4.366], [-5.032, -2.906, 5.912], [-3.769, -0.728, 5.911], [-2.511, 1.452, 5.914], [-3.77, 3.632, 5.912], [-1.254, 3.631, 5.913], [-5.028, 1.452, 5.909], [-1.254, -0.728, 5.912], [-2.511, -0.001, 6.424], [-3.77, 2.179, 6.424], [-2.512, 4.36, 6.424], [-5.028, -0.002, 6.424], [-6.288, 2.179, 6.423], [-3.769, -2.182, 6.425], [-1.254, 2.179, 6.43], [-3.767, 2.176, 7.973], [-5.028, -0.0, 7.975], [-2.51, -0.002, 7.972], [-6.287, 2.179, 7.976], [-2.51, 4.357, 7.974], [-3.768, -2.183, 7.976], [-1.251, 2.18, 7.98], [-3.768, 0.724, 8.461], [-5.025, -1.455, 8.461], [-5.026, 2.903, 8.462], [-2.512, 2.904, 8.462], [-1.252, 0.725, 8.461], [-1.252, 5.086, 8.462], [-2.509, -1.455, 8.46], [-3.773, 0.722, 9.563], [-5.021, -1.455, 9.566], [-5.026, 2.899, 9.568], [-2.514, 2.898, 9.566], [-1.252, 0.725, 9.566], [-1.244, 5.085, 9.567], [-2.508, -1.449, 9.564], [-3.65, 0.617, 12.376], [-1.454, 2.012, 12.942], [-3.534, -2.027, 12.959], [-5.983, 1.827, 12.934], [-2.393, 4.248, 13.679], [-2.032, 0.116, 14.158], [-4.913, -0.558, 14.144], [-4.074, 2.266, 14.163], [-4.929, -3.021, 14.894], [-1.108, 5.349, 15.547], [-2.765, -1.748, 15.54], [-2.083, 2.558, 15.508], [-3.655, 0.608, 16.199], [-4.585, 2.952, 16.863], [-1.174, 0.222, 16.831], [-5.246, -1.359, 16.868], [-2.403, 4.242, 17.53], [-2.381, 1.707, 18.224], [-5.246, 1.155, 18.21], [-3.313, -1.025, 18.183], [-4.919, -3.016, 18.871], [-0.816, 3.715, 19.531], [-3.681, 3.163, 19.517], [-1.49, -0.646, 19.558], [-3.658, 0.628, 20.211], [-3.629, -1.892, 20.91], [-1.476, 1.919, 20.878], [-5.85, 1.869, 20.873], [-2.407, 4.262, 21.542], [-2.038, 0.077, 22.201], [-4.954, -0.479, 22.194], [-3.979, 2.312, 22.233]]}}, {"contact_face": "(111)", "contact_strains_percent": [0.7, 0.7], "area_angstrom2": 38.4, "formula": "C140H14Si10V27", "electron_barrier_eV": 4.74, "hole_barrier_eV": 0.56, "interface_energy_J_per_m2": 1.43, "k_mesh": [6, 6, 1], "largest_force_eV_per_angstrom": 0.139, "relaxation_settled": true, "thickest_mixed_layer_angstrom": 0.0, "contact_atoms": 37, "contact_atoms_over_3.6_angstrom_from_the_semiconductors": 37, "structure_from_the_learned_potential": {"lattice_angstrom": [[-1.259, 6.541, 0.0], [-5.035, -4.361, 0.0], [1.11, -2.8, 38.484]], "species": ["Si", "V", "V", "V", "Si", "V", "V", "V", "Si", "H", "H", "H", "H", "H", "H", "H", "C", "C", "C", "C", "C", "C", "C", "C", "C", "C", "C", "C", "C", "C", "C", "C", "C", "C", "C", "C", "C", "C", "C", "C", "C", "C", "C", "C", "C", "C", "C", "C", "C", "C", "C", "C", "C", "C", "C", "C", "C", "C", "C", "C", "C", "C", "C", "C", "C", "C", "C", "C", "C", "C", "C", "C", "C", "C", "C", "C", "C", "C", "C", "C", "C", "C", "C", "C", "C", "C", "C", "C", "C", "C", "C", "C", "C", "C", "C", "C", "C", "C", "C", "C", "C", "C", "C", "C", "C", "C", "C", "C", "C", "C", "C", "C", "C", "C", "C", "C", "C", "C", "C", "C", "C", "C", "C", "C", "C", "C", "C", "C", "C", "C", "C", "C", "C", "C", "C", "C", "C", "C", "C", "C", "C", "C", "C", "C", "C", "C", "C", "C", "C", "C", "C", "C", "C", "C", "C", "C", "H", "H", "H", "H", "H", "H", "H", "Si", "V", "V", "V", "Si", "V", "V", "V", "Si", "V", "V", "V", "Si", "V", "V", "V", "Si", "V", "V", "V", "Si", "V", "V", "V", "Si", "V", "V", "V"], "cartesian_positions_angstrom": [[-4.971, -1.207, -16.957], [-4.118, 4.078, -16.219], [-4.928, 1.25, -16.217], [-2.082, 1.958, -16.217], [-1.19, -0.479, -15.73], [-4.774, -2.839, -14.999], [-3.652, -0.223, -15.0], [-1.447, 3.802, -14.997], [-3.711, 2.438, -14.39], [-3.772, -2.195, -11.609], [-1.257, 2.185, -11.607], [-2.52, 4.342, -11.608], [-5.028, 0.003, -11.61], [-2.519, -0.001, -11.602], [-5.02, -4.362, -11.603], [-3.77, 2.176, -11.593], [-3.771, -2.188, -10.508], [-1.25, 2.171, -10.506], [-2.514, 4.352, -10.507], [-5.03, -0.007, -10.508], [-2.516, -0.006, -10.502], [0.005, -0.005, -10.502], [-3.77, 2.173, -10.494], [-1.256, 0.719, -10.02], [-2.512, -1.461, -10.025], [-5.029, -1.461, -10.022], [-1.254, 5.08, -10.025], [-5.03, 2.901, -10.017], [-3.774, 0.718, -10.016], [-2.508, 2.899, -10.02], [-1.259, 0.722, -8.476], [-5.033, 2.903, -8.473], [-2.514, -1.456, -8.48], [-5.028, -1.458, -8.479], [-1.255, 5.083, -8.479], [-3.774, 0.721, -8.474], [-2.512, 2.902, -8.477], [-3.772, 3.631, -7.967], [-2.517, 1.449, -7.961], [-1.255, -0.732, -7.964], [-3.772, -0.732, -7.962], [-1.251, 3.628, -7.966], [-5.034, -2.911, -7.964], [-5.032, 1.448, -7.961], [-3.772, -0.731, -6.421], [-3.776, 3.627, -6.423], [-5.035, 1.445, -6.418], [-5.037, -2.913, -6.421], [-1.257, 3.628, -6.424], [-2.516, 1.447, -6.419], [-1.258, -0.733, -6.422], [-5.033, -0.01, -5.908], [-5.034, -4.367, -5.906], [-3.775, 2.173, -5.908], [-2.514, -0.006, -5.905], [-1.259, 2.175, -5.908], [-3.776, -2.186, -5.912], [-2.516, 4.354, -5.908], [-5.039, -0.002, -4.368], [-2.518, -0.005, -4.366], [-3.777, 2.178, -4.368], [-5.036, -4.365, -4.367], [-3.778, -2.185, -4.372], [-1.26, 2.175, -4.37], [-2.518, 4.356, -4.369], [-5.037, -1.458, -3.855], [-1.263, 5.083, -3.853], [-3.777, 0.722, -3.856], [-5.037, 2.904, -3.855], [-1.259, 0.722, -3.854], [-2.517, 2.904, -3.855], [-2.518, -1.461, -3.857], [-5.036, -1.454, -2.313], [-1.259, 5.088, -2.313], [-3.777, 0.727, -2.313], [-5.036, 2.907, -2.313], [-1.259, 0.727, -2.313], [-2.518, 2.907, -2.313], [-2.518, -1.454, -2.313], [-3.777, -0.727, -1.799], [-5.036, 1.454, -1.799], [-2.518, 1.454, -1.799], [-3.777, 3.634, -1.799], [-5.036, -2.907, -1.799], [-1.259, 3.634, -1.799], [-1.259, -0.727, -1.799], [-3.777, -0.727, -0.257], [-5.036, 1.454, -0.257], [-2.518, 1.454, -0.257], [-3.777, 3.634, -0.257], [-5.036, -2.907, -0.257], [-1.259, 3.634, -0.257], [-1.259, -0.727, -0.257], [-2.518, 0.0, 0.257], [-3.777, 2.18, 0.257], [-1.259, 2.18, 0.257], [-2.518, 4.361, 0.257], [-3.777, -2.18, 0.257], [-5.036, 0.0, 0.257], [-1.259, 6.541, 0.257], [-2.518, 0.0, 1.799], [-3.777, 2.18, 1.799], [-1.259, 2.18, 1.799], [-2.518, 4.361, 1.799], [-3.777, -2.18, 1.799], [-5.036, 0.0, 1.799], [-1.259, 6.541, 1.799], [-1.259, 0.727, 2.313], [-2.518, 2.907, 2.313], [-5.036, -1.454, 2.313], [-1.259, 5.088, 2.313], [-2.518, -1.454, 2.313], [-3.777, 0.727, 2.313], [-5.036, 2.907, 2.313], [-1.262, 0.728, 3.85], [-2.522, 2.91, 3.855], [-5.042, -1.451, 3.855], [-1.262, 5.09, 3.85], [-2.52, -1.452, 3.857], [-3.78, 0.729, 3.854], [-5.041, 2.908, 3.855], [-1.265, 3.639, 4.366], [-1.26, -0.724, 4.366], [-5.04, -2.906, 4.367], [-2.519, 1.455, 4.364], [-3.78, -0.725, 4.365], [-5.04, 1.454, 4.364], [-3.782, 3.635, 4.366], [-3.78, -0.726, 5.904], [-1.262, -0.722, 5.908], [-3.781, 3.638, 5.908], [-1.265, 3.638, 5.905], [-2.521, 1.457, 5.906], [-5.039, 1.458, 5.906], [-5.04, -2.902, 5.908], [-5.04, 0.002, 6.417], [-6.297, 2.185, 6.423], [-2.524, 0.001, 6.422], [-3.781, -2.176, 6.423], [-1.262, 2.188, 6.423], [-3.78, 2.184, 6.424], [-2.522, 4.364, 6.422], [-5.039, 0.003, 7.966], [-2.524, 0.01, 7.968], [-3.78, -2.171, 7.97], [-1.262, 2.19, 7.966], [-6.297, 2.19, 7.971], [-2.523, 4.367, 7.968], [-3.78, 2.189, 7.971], [-1.264, 0.737, 8.445], [-1.263, 5.094, 8.449], [-5.04, -1.448, 8.454], [-2.521, 2.914, 8.451], [-2.521, -1.445, 8.45], [-3.785, 0.735, 8.451], [-5.038, 2.917, 8.46], [-1.265, 0.732, 9.544], [-2.524, -1.443, 9.549], [-2.526, 2.919, 9.551], [-5.042, -1.441, 9.556], [-1.266, 5.085, 9.55], [-3.778, 0.729, 9.55], [-5.037, 2.92, 9.561], [-2.599, -0.371, 12.34], [-0.911, 1.667, 12.927], [-5.211, 0.073, 12.929], [-2.942, 3.685, 12.931], [-5.121, 2.535, 13.655], [-3.943, -1.42, 14.15], [-2.288, 5.527, 14.151], [-2.837, 1.309, 14.152], [-1.342, 3.259, 14.882], [-4.791, 0.861, 15.523], [-0.44, 0.904, 15.525], [-3.835, 3.656, 15.527], [-2.603, -0.374, 16.18], [-4.794, -1.643, 16.871], [-1.666, 4.904, 16.872], [-2.603, 2.157, 16.874], [-5.12, 2.534, 17.519], [-3.544, 4.525, 18.205], [-4.182, 0.176, 18.207], [-1.334, 0.721, 18.207], [-1.342, 3.26, 18.895], [-3.536, 1.981, 19.54], [-4.17, -2.36, 19.54], [-1.35, 5.801, 19.541], [-2.6, -0.373, 20.234], [-1.027, 1.585, 20.886], [-2.947, 3.828, 20.887], [-5.08, 0.009, 20.887]]}, "structure_relaxed_in_r2scan": {"lattice_angstrom": [[-1.259, 6.541, 0.0], [-5.035, -4.361, 0.0], [1.105, -2.817, 38.362]], "species": ["Si", "V", "V", "V", "Si", "V", "V", "V", "Si", "H", "H", "H", "H", "H", "H", "H", "C", "C", "C", "C", "C", "C", "C", "C", "C", "C", "C", "C", "C", "C", "C", "C", "C", "C", "C", "C", "C", "C", "C", "C", "C", "C", "C", "C", "C", "C", "C", "C", "C", "C", "C", "C", "C", "C", "C", "C", "C", "C", "C", "C", "C", "C", "C", "C", "C", "C", "C", "C", "C", "C", "C", "C", "C", "C", "C", "C", "C", "C", "C", "C", "C", "C", "C", "C", "C", "C", "C", "C", "C", "C", "C", "C", "C", "C", "C", "C", "C", "C", "C", "C", "C", "C", "C", "C", "C", "C", "C", "C", "C", "C", "C", "C", "C", "C", "C", "C", "C", "C", "C", "C", "C", "C", "C", "C", "C", "C", "C", "C", "C", "C", "C", "C", "C", "C", "C", "C", "C", "C", "C", "C", "C", "C", "C", "C", "C", "C", "C", "C", "C", "C", "C", "C", "C", "C", "C", "C", "H", "H", "H", "H", "H", "H", "H", "Si", "V", "V", "V", "Si", "V", "V", "V", "Si", "V", "V", "V", "Si", "V", "V", "V", "Si", "V", "V", "V", "Si", "V", "V", "V", "Si", "V", "V", "V"], "cartesian_positions_angstrom": [[-4.975, -1.199, -16.884], [-4.127, 4.089, -16.154], [-4.959, 1.262, -16.136], [-2.073, 1.934, -16.149], [-1.181, -0.477, -15.667], [-4.774, -2.88, -14.927], [-3.594, -0.223, -14.947], [-1.482, 3.83, -14.923], [-3.695, 2.433, -14.372], [-3.782, -2.175, -11.62], [-1.263, 2.188, -11.62], [-2.528, 4.362, -11.617], [-5.042, 0.01, -11.624], [-2.52, 0.007, -11.619], [-5.04, -4.356, -11.619], [-3.78, 2.186, -11.612], [-3.782, -2.176, -10.515], [-1.262, 2.185, -10.516], [-2.522, 4.365, -10.513], [-5.04, 0.004, -10.518], [-2.524, 0.004, -10.514], [-0.004, 0.005, -10.514], [-3.78, 2.185, -10.51], [-1.264, 0.731, -10.031], [-2.523, -1.45, -10.03], [-5.04, -1.448, -10.03], [-1.262, 5.092, -10.03], [-5.039, 2.911, -10.027], [-3.783, 0.731, -10.028], [-2.52, 2.911, -10.027], [-1.262, 0.729, -8.479], [-5.041, 2.911, -8.478], [-2.52, -1.45, -8.48], [-5.038, -1.451, -8.479], [-1.264, 5.091, -8.479], [-3.78, 0.729, -8.478], [-2.521, 2.912, -8.477], [-3.781, 3.638, -7.967], [-2.52, 1.457, -7.967], [-1.262, -0.723, -7.966], [-3.778, -0.725, -7.966], [-1.26, 3.638, -7.968], [-5.04, -2.904, -7.965], [-5.04, 1.456, -7.969], [-3.779, -0.723, -6.424], [-3.778, 3.636, -6.426], [-5.038, 1.457, -6.427], [-5.039, -2.905, -6.424], [-1.263, 3.638, -6.425], [-2.522, 1.456, -6.424], [-1.26, -0.723, -6.423], [-5.039, 0.004, -5.91], [-5.036, -4.358, -5.908], [-3.78, 2.183, -5.91], [-2.52, 0.003, -5.91], [-1.262, 2.183, -5.912], [-3.778, -2.178, -5.912], [-2.521, 4.364, -5.91], [-5.038, 0.001, -4.366], [-2.518, 0.001, -4.367], [-3.777, 2.183, -4.368], [-5.037, -4.359, -4.366], [-3.779, -2.18, -4.368], [-1.26, 2.18, -4.369], [-2.519, 4.363, -4.367], [-5.037, -1.453, -3.856], [-1.26, 5.09, -3.854], [-3.777, 0.728, -3.855], [-5.036, 2.908, -3.854], [-1.26, 0.727, -3.853], [-2.517, 2.908, -3.854], [-2.52, -1.453, -3.854], [-5.036, -1.454, -2.313], [-1.259, 5.088, -2.313], [-3.777, 0.727, -2.313], [-5.036, 2.907, -2.313], [-1.259, 0.727, -2.313], [-2.518, 2.907, -2.313], [-2.518, -1.454, -2.313], [-3.777, -0.727, -1.799], [-5.036, 1.454, -1.799], [-2.518, 1.454, -1.799], [-3.777, 3.634, -1.799], [-5.036, -2.907, -1.799], [-1.259, 3.634, -1.799], [-1.259, -0.727, -1.799], [-3.777, -0.727, -0.257], [-5.036, 1.454, -0.257], [-2.518, 1.454, -0.257], [-3.777, 3.634, -0.257], [-5.036, -2.907, -0.257], [-1.259, 3.634, -0.257], [-1.259, -0.727, -0.257], [-2.518, 0.0, 0.257], [-3.777, 2.18, 0.257], [-1.259, 2.18, 0.257], [-2.518, 4.361, 0.257], [-3.777, -2.18, 0.257], [-5.036, 0.0, 0.257], [-1.259, 6.541, 0.257], [-2.518, 0.0, 1.799], [-3.777, 2.18, 1.799], [-1.259, 2.18, 1.799], [-2.518, 4.361, 1.799], [-3.777, -2.18, 1.799], [-5.036, 0.0, 1.799], [-1.259, 6.541, 1.799], [-1.259, 0.727, 2.313], [-2.518, 2.907, 2.313], [-5.036, -1.454, 2.313], [-1.259, 5.088, 2.313], [-2.518, -1.454, 2.313], [-3.777, 0.727, 2.313], [-5.036, 2.907, 2.313], [-1.256, 0.724, 3.855], [-2.516, 2.904, 3.855], [-5.034, -1.457, 3.856], [-1.256, 5.086, 3.855], [-2.514, -1.457, 3.855], [-3.774, 0.724, 3.855], [-5.034, 2.905, 3.854], [-1.256, 3.632, 4.367], [-1.255, -0.729, 4.369], [-5.033, -2.91, 4.37], [-2.515, 1.451, 4.368], [-3.774, -0.731, 4.368], [-5.032, 1.451, 4.37], [-3.774, 3.63, 4.37], [-3.773, -0.729, 5.911], [-1.255, -0.729, 5.912], [-3.771, 3.631, 5.913], [-1.254, 3.631, 5.91], [-2.512, 1.449, 5.911], [-5.029, 1.449, 5.912], [-5.033, -2.913, 5.913], [-5.031, -0.004, 6.424], [-6.288, 2.174, 6.424], [-2.514, -0.004, 6.424], [-3.774, -2.184, 6.422], [-1.254, 2.178, 6.424], [-3.77, 2.177, 6.424], [-2.511, 4.358, 6.424], [-5.028, -0.002, 7.975], [-2.511, -0.002, 7.972], [-3.768, -2.184, 7.972], [-1.25, 2.177, 7.975], [-6.288, 2.179, 7.974], [-2.512, 4.357, 7.974], [-3.771, 2.179, 7.974], [-1.252, 0.724, 8.462], [-1.253, 5.085, 8.457], [-5.027, -1.456, 8.459], [-2.51, 2.903, 8.458], [-2.511, -1.455, 8.46], [-3.769, 0.725, 8.46], [-5.03, 2.904, 8.463], [-1.252, 0.723, 9.566], [-2.517, -1.452, 9.563], [-2.509, 2.903, 9.565], [-5.028, -1.454, 9.565], [-1.257, 5.083, 9.563], [-3.763, 0.72, 9.563], [-5.029, 2.906, 9.567], [-2.592, -0.382, 12.354], [-0.871, 1.64, 12.933], [-5.183, 0.106, 12.914], [-2.98, 3.695, 12.912], [-5.111, 2.533, 13.657], [-3.953, -1.413, 14.142], [-2.267, 5.551, 14.133], [-2.859, 1.322, 14.121], [-1.349, 3.266, 14.869], [-4.781, 0.865, 15.518], [-0.438, 0.921, 15.515], [-3.817, 3.665, 15.486], [-2.596, -0.373, 16.179], [-4.776, -1.644, 16.833], [-1.672, 4.932, 16.804], [-2.637, 2.151, 16.838], [-5.117, 2.537, 17.509], [-3.527, 4.526, 18.192], [-4.182, 0.171, 18.177], [-1.327, 0.704, 18.159], [-1.345, 3.25, 18.842], [-3.525, 1.963, 19.516], [-4.192, -2.342, 19.513], [-1.378, 5.778, 19.547], [-2.599, -0.384, 20.172], [-1.021, 1.56, 20.865], [-2.963, 3.806, 20.839], [-5.082, -0.005, 20.833]]}}], "notes_on_the_results": {"notes": ["at hole barriers under 0.59 eV the Fermi level is inside r²SCAN's own valence band, whose holes may hold the barrier up", "the search could add or remove atoms at the chemical potentials given, as if from a reservoir, and the interface energy includes what that gained; had the two crystals been their only source, with pure elements left over, the same cells would give 1.64 J/m², or less if those elements reacted in turn"]}, "run_times": ["structure search with the learned potential PET-MAD, 2 runs (191 to 195 atoms): 1,100 to 1,704 s each on 16 vCPUs (AMD EPYC).", "r²SCAN relaxation in our DFT code, 2 runs (191 to 195 atoms): 157 to 241 s each on 16 vCPUs (Intel Xeon).", "r²SCAN single point in our DFT code, 2 runs (191 to 195 atoms): 1,136 to 1,318 s each on 16 vCPUs (Intel Xeon)."]}